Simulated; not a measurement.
{"formula": "BaMgRhIn3", "space_group": "Pmma", "property": "Bader charges", "method": {"name": "r²SCAN, with Bader's analysis of the density", "program": "our DFT code", "known_error": "In our tests on over 100 crystals, our DFT code's and VASP's mean charges of an element differed by 0.01 e in the median, and by about 0.3 e at most, in perchlorates, where our DFT code's match a calculation with all the electrons."}, "notes": ["Sites are numbered by element in the order of the structure's list, and are given only where an element's atoms differ by 0.05 e or more.", "A Bader charge is not an oxidation state: in a salt it's usually smaller, and in an alloy it also counts how the atoms share the space.", "Our own script averages the atoms' charges, and gives any maximum of the density on a bond between two like atoms of a non-metal or metalloid to those atoms.", "Electrons between the atoms, as in an electride, count as an atom's unless the density has a maximum there."], "values": {"mean_charges_e": {"Ba": 1.19, "Mg": 1.51, "Rh": -1.61, "In": -0.36}, "charges_of_unlike_sites_e": {"In1": -0.46, "In2": -0.31}, "mean_basin_volumes_Å3": {"Ba": 28.6, "Mg": 7.0, "Rh": 27.0, "In": 29.5}}, "structure": {"cell": {"a": 8.594, "b": 4.379, "c": 8.027}, "sites": [["Ba", "2e", 0.25, 0, 0.4048], ["Mg", "2a", 0, 0, 0], ["Rh", "2e", 0.25, 0, 0.8183], ["In", "2f", 0.25, 0.5, 0.0538], ["In", "4j", 0.0656, 0.5, 0.7224]], "relaxed_in": "r²SCAN", "starting_structure": "a calculated one, made by putting other elements into a structure from the Materials Project or the Crystallography Open Database and relaxing it with the learned potential PET-OMat"}, "ground_state": {"method": "r²SCAN", "program": "our DFT code", "energy_above_hull_meV_per_atom": 42, "magnetic_order": "none"}, "run_times": {"this_property": ["Our DFT code, r²SCAN single point with Bader charges (12 atoms, 300 k-points): 15 s on 16 vCPUs (AMD EPYC)."]}}